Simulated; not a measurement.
{"formula": "Co5Ir4", "space_group": "I4/mmm", "property": "relaxed structure and formation energy", "method": {"name": "r²SCAN", "program": "dft", "known_error": "On magnetic metals in our tests, it missed measured formation enthalpies by 0.08 eV per atom and volumes by 2% on average. Its competing phases and elements may have used any of our builds. Put on one zero, their energies agreed within 0.13 meV per atom in nine of ten, but about one magnetic run in fifty ended in another state."}, "notes": ["A learned potential took the relaxation's first steps, and DFT finished it. No distortion of lower symmetry was looked for, except any that an order of spins or orbitals brings, so the crystal may be unstable against one.", "The values with spin–orbit coupling rest on a further run, with no atom moved and the spins started along c. All the others leave it out.", "The hull is built from a list of measured and predicted phases of these elements, in the same method. Most of those were relaxed by a learned potential and then loosely by DFT, which in a few left the potential's cell as it was.", "In our tests the cohesive energies of 22 transition metals missed by 0.4 eV per atom on average, and a compound carries its elements' errors in proportion.", "The states at the Fermi level are averaged over about 0.1 eV.", "A label such as Co1 counts that element's sites, in the structure's order.", "The formation energy is relative to ferromagnetic fcc Co (lower in r²SCAN than its usual form) and fcc Ir.", "r²SCAN puts the magnetic metals Cr, Fe and Co too low in energy beside many of their compounds, so one that has been made can seem unstable, most of all where that element is among its competing phases. In our tests, the formation energies of CoSb, Co₂P, Zr₂Co, HfCo₂, FeGe, FeSi and Cr₃Si lay about 0.1 to 0.2 eV per atom above measured ones, but those of Pt's alloys with Cr or Fe (CrPt₃, FePt, FePt₃ and Fe₃Pt) lay about as far below.", "r²SCAN can give a metal moments that are too large, or that the real one lacks, and can choose the wrong order."], "structure": {"cell": {"a": 7.79, "c": 3.731}, "sites": [["Co", "2a", 0, 0, 0], ["Co", "8h", 0.3377, 0.3377, 0], ["Ir", "8i", 0.3245, 0, 0]], "relaxed_in": "r²SCAN", "before_relaxation": {"source": "a calculated one from the Alexandria database", "space_group": "I4/mmm", "cell": {"a": 7.794, "c": 3.739}, "sites": [["Co", "2a", 0, 0, 0], ["Co", "8h", 0.3367, 0.3367, 0], ["Ir", "8i", 0.3249, 0, 0]]}}, "values": {"formation_energy_eV_per_atom": 0.071, "energy_above_hull_meV_per_atom": 71, "cohesive_energy_eV_per_atom": 5.72, "band_gap_eV": 0.0, "states_at_fermi_level_per_eV_per_atom": 1.08, "unenhanced_sommerfeld_coefficient_mJ_per_K2_per_mol_of_atoms": 2.55, "density_g_per_cm3": 15.6, "volume_Å3_per_atom": 12.58, "magnetic_order": "ferromagnetic", "kind_of_order_is_decided_in_this_method": true, "net_moment_μB_per_formula_unit": 11.9, "formation_energy_with_spin_orbit_eV_per_atom": 0.064, "band_gap_with_spin_orbit_eV": 0.0, "states_at_fermi_level_with_spin_orbit_per_eV_per_atom": 1.12, "dimensions_of_bonding": 3, "is_polar": false, "nearest_neighbours_Å": {"Co–Co": 2.53, "Co–Ir": 2.53}, "neighbours": {"Co1": "4 Ir at 2.53 Å and 8 Co at 2.58 Å [cuboctahedron]", "Co2": "6 Co (2 at 2.53, 2 at 2.58 and 2 at 2.69 Å) and 6 Ir (4 at 2.58 and 2 at 2.63 Å) [cuboctahedron]", "Ir": "7 Co (1 at 2.53, 4 at 2.58 and 2 at 2.63 Å) and 5 Ir (4 at 2.69 and 1 at 2.73 Å) [cuboctahedron]"}, "lowest_mixture_of_other_formulas": [{"formula": "Co", "share_of_atoms": 0.556}, {"formula": "Ir", "share_of_atoms": 0.444}], "energy_above_that_mixture_meV_per_atom": 71}, "notes_on_the_results": {"notes": ["Another structure of this formula, one from Alexandria in space group I4/mmm too, lies 4 meV per atom above the crystal, which counts as a tie, and has nearly the same volume."]}, "run_times": {"relaxation_and_ground_state": ["The learned potential PET-OMat, first guess at the structure, which DFT may not use (9 atoms): 12 s on 4 vCPUs (AMD EPYC).", "r²SCAN single point, 8 runs (9 atoms): from 9 s (375 k-points, light settings) to 37 s (375 k-points, spin-polarised, light settings) on 4 vCPUs (AMD EPYC), summing to 2.5 min.", "r²SCAN single point, 9 runs (spin-polarised): from 10 s to 34 s (both of those: 18 atoms, 192 k-points, light settings) on 16 vCPUs (AMD EPYC), summing to 3.1 min.", "r²SCAN relaxation, 4 runs (spin-polarised): from 15 s (9 atoms, 320 k-points, 5 steps) to 20 s (9 atoms, 320 k-points, 7 steps) on 16 vCPUs (AMD EPYC), summing to 69 s.", "r²SCAN single point with band energies (9 atoms, 1,029 k-points, bands at 229 k-points, spin-polarised): 28 s on 16 vCPUs (AMD EPYC).", "r²SCAN single point with density of states (9 atoms, 192 k-points, 1,536-point k-mesh for the density of states, spin-polarised): 14 s on 16 vCPUs (AMD EPYC).", "r²SCAN+SOC single point with density of states (9 atoms, 192 k-points, 1,536-point k-mesh for the density of states): 29 s on 16 vCPUs (AMD EPYC).", "Together these used 98 vCPU-minutes."]}}